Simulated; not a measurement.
{"formula": "V3Sb(PO4)6", "space_group": "P1", "property": "relaxed structure and formation energy", "method": {"name": "r²SCAN", "program": "dft", "known_error": "On oxides and halides in our tests, it missed measured formation enthalpies by 0.07 eV per atom and volumes by 1% on average. Its competing phases and elements may have used any of our builds. Put on one zero, their energies agreed within 0.13 meV per atom in nine of ten, but about one magnetic run in fifty ended in another state."}, "notes": ["The values with spin–orbit coupling rest on a further run, with no atom moved and the spins started along c. All the others leave it out.", "The hull is built from a list of measured and predicted phases of these elements, in the same method. Most of those were relaxed by a learned potential and then loosely by DFT, which in a few left the potential's cell as it was.", "In our tests the cohesive energies of 22 transition metals missed by 0.4 eV per atom on average, and a compound carries its elements' errors in proportion.", "A label such as V1 counts that element's sites, in the structure's order.", "The formation energy is relative to bcc V, rhombohedral Sb, black P (measured enthalpies usually start from red P or else from white P, which lies higher) and O₂ molecules.", "r²SCAN can choose the wrong magnetic order, or give one to a crystal that really has none."], "caution": "Some of these results are doubtful; see the notes after them.", "values": {"formation_energy_eV_per_atom": -2.322, "energy_above_hull_meV_per_atom": 9, "cohesive_energy_eV_per_atom": 5.41, "band_gap_eV": 0.3, "gap_is_direct": false, "least_direct_gap_eV": 0.32, "density_g_per_cm3": 3.22, "volume_Å3_per_atom": 12.79, "magnetic_order": "ferromagnetic", "kind_of_order_is_decided_in_this_method": true, "net_moment_μB_per_formula_unit": 2.0, "formation_energy_with_spin_orbit_eV_per_atom": -2.321, "band_gap_with_spin_orbit_eV": 0.3, "dimensions_of_bonding": 3, "is_polar": true, "nearest_neighbours_Å": {"P–O": 1.5, "V–O": 1.81, "Sb–O": 1.95}, "neighbours": {"V1": "6 O at 1.81 to 1.89 Å [VO₆ octahedron, angles 86 to 94°]", "V2 and V3": "6 O at 1.84 to 1.94 Å [VO₆ octahedron, angles 87 to 95°]", "Sb": "6 O (1 at 1.95, 3 at 1.96 and 2 at 1.97 Å) [SbO₆ octahedron]", "P1, P2, P3, P4, P5 and P6": "4 O at 1.50 to 1.56 Å", "O1, O2, O3, O4, O5, O6, O8, O10, O12, O13, O14, O16, O19, O20, O21, O22, O23 and O24": "1 P at 1.50 to 1.55 Å and 1 V at 1.81 to 1.94 Å (P–O–V 140 to 163°)", "O7, O9, O11, O15, O17 and O18": "1 P at 1.55 to 1.56 Å and 1 Sb at 1.95 to 1.97 Å (P–O–Sb 137 to 144°)"}, "lowest_mixture_of_other_formulas": [{"formula": "VP2O7", "space_group": "P-1", "share_of_atoms": 0.392, "formation_energy_eV_per_atom": -2.429, "structure_is_from": "Alexandria"}, {"formula": "VSb3(PO4)6", "space_group": "R3", "share_of_atoms": 0.333, "formation_energy_eV_per_atom": -2.129, "structure_is_from": "Alexandria"}, {"formula": "VO(PO4)", "space_group": "P4/n", "share_of_atoms": 0.275, "formation_energy_eV_per_atom": -2.433, "structure_is_from": "the Materials Project"}], "energy_above_that_mixture_meV_per_atom": 9}, "structure": {"cell": {"a": 8.293, "b": 8.331, "c": 8.68, "alpha": 61.4, "beta": 61.88, "gamma": 60.16}, "sites": [["V", "1a", 0, 0, 0], ["V", "1a", 0.2125, 0.2191, 0.3569], ["V", "1a", 0.7179, 0.7203, 0.8423], ["Sb", "1a", 0.5028, 0.5036, 0.4879], ["P", "1a", 0.1033, 0.3961, 0.6682], ["P", "1a", 0.3275, 0.8939, 0.1666], ["P", "1a", 0.3888, 0.831, 0.675], ["P", "1a", 0.6132, 0.3213, 0.1738], ["P", "1a", 0.8273, 0.106, 0.6728], ["P", "1a", 0.8928, 0.6123, 0.1709], ["O", "1a", 0.0152, 0.113, 0.5113], ["O", "1a", 0.0485, 0.4105, 0.2015], ["O", "1a", 0.0569, 0.2273, 0.8406], ["O", "1a", 0.0954, 0.3901, 0.4998], ["O", "1a", 0.1274, 0.9612, 0.1433], ["O", "1a", 0.2297, 0.8538, 0.8558], ["O", "1a", 0.3095, 0.3756, 0.6457], ["O", "1a", 0.3289, 0.0401, 0.2206], ["O", "1a", 0.3414, 0.6933, 0.3234], ["O", "1a", 0.3693, 0.0223, 0.5193], ["O", "1a", 0.3731, 0.6747, 0.6386], ["O", "1a", 0.411, 0.322, 0.2164], ["O", "1a", 0.4846, 0.8721, 0.987], ["O", "1a", 0.5891, 0.7535, 0.6999], ["O", "1a", 0.6314, 0.326, 0.3414], ["O", "1a", 0.652, 0.4891, 0.0041], ["O", "1a", 0.6657, 0.3119, 0.6494], ["O", "1a", 0.7017, 0.6267, 0.3361], ["O", "1a", 0.7642, 0.959, 0.6827], ["O", "1a", 0.7669, 0.1268, 0.146], ["O", "1a", 0.8475, 0.6676, 0.9969], ["O", "1a", 0.862, 0.0502, 0.8526], ["O", "1a", 0.9575, 0.5906, 0.6974], ["O", "1a", 0.9579, 0.7656, 0.1499]], "relaxed_in": "r²SCAN", "before_relaxation": {"source": "a calculated one from the Materials Project", "space_group": "R3", "cell": {"a": 8.576, "c": 21.746}, "sites": [["V", "3a", 0, 0, 0], ["V", "3a", 0, 0, 0.2166], ["V", "3a", 0, 0, 0.4988], ["Sb", "3a", 0, 0, 0.7155], ["P", "9b", 0.0022, 0.2874, 0.6063], ["P", "9b", 0.0026, 0.7186, 0.1082], ["O", "9b", 0.024, 0.1911, 0.2655], ["O", "9b", 0.0254, 0.8277, 0.0499], ["O", "9b", 0.0307, 0.1978, 0.5508], ["O", "9b", 0.0318, 0.8367, 0.7716], ["O", "9b", 0.1615, 0.4548, 0.333], ["O", "9b", 0.1656, 0.6915, 0.8327], ["O", "9b", 0.1681, 0.4729, 0.6147], ["O", "9b", 0.168, 0.6974, 0.1148]]}}, "notes_on_the_results": {"notes": ["DFT reaches this structure both by itself and after a learned potential has taken the relaxation's first steps. No distortion of lower symmetry was looked for, except any that an order of spins or orbitals brings, so the crystal may be unstable against one.", "The crystal's relaxation began in space group R3 with 34 atoms in the primitive cell, and didn't keep that symmetry.", "Through its 6 O, each V shares corners with 6 P. Through its 6 O, Sb shares corners with 6 P. Through its 4 O, each P shares corners with 3 V and 1 Sb.", "No other structure of this formula was found to lie lower.", "The band gap is indirect, from a point near k = (−0.09, 0.25, 0.34) to the zone-boundary point k = (0, 0, 0.5). Both edges of the gap belong to the majority spin. The least direct gap within one spin lies at a point near k = (0.2, 0.27, 0.64). Here k is in the reciprocal axes of the conventional cell.", "Spin–orbit coupling changes the gap by at most a third, and on average narrows the direct gaps by under a third of the least one, so the bands are taken not to be inverted by it.", "Without a U, the gap in r²SCAN of a compound with moments on an open d shell can be several times too narrow."]}, "run_times": {"relaxation_and_ground_state": ["The learned potential PET-OMat, first guess at the structure, which DFT may not use (34 atoms): 22 s on 4 vCPUs (AMD EPYC).", "r²SCAN single point, 27 runs: from 11 s (34 atoms, 50 k-points, light settings) to 3.4 min (68 atoms, 54 k-points, spin-polarised) on 16 vCPUs (AMD EPYC), summing to 32 min.", "r²SCAN relaxation, 5 runs (spin-polarised): from 34 s (34 atoms, 3×3×3 k-mesh, 9 steps) to 8.5 min (68 atoms, 24 k-points, 12 steps) on 16 vCPUs (AMD EPYC), summing to 15 min.", "r²SCAN single point, 3 runs (spin-polarised, light settings): from 40 s (34 atoms, 50 k-points) to 66 s (68 atoms, 25 k-points) on 16 vCPUs (AMD EPYC), summing to 2.6 min.", "r²SCAN single point with band energies, 3 runs (34 atoms, spin-polarised): from 46 s (3×3×3 k-mesh, bands at 19 k-points) to 4.8 min (5×5×5 k-mesh, bands at 200 k-points) on 16 vCPUs (AMD EPYC), summing to 9.0 min.", "r²SCAN+SOC single point with band energies, 2 runs (34 atoms, 3×3×3 k-mesh): 9.0 min (bands at 19 k-points) and 1.8 h (with a search for the band edges over many further k-points) on 16 vCPUs (AMD EPYC).", "Together these used 47 vCPU-hours."]}}